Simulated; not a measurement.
{"formula": "CsGeCl3", "space_group": "R3m", "property": "the gap in a hybrid that is tuned to an exact condition in this crystal", "method": {"name": "an optimally tuned hybrid, starting from the crystal as relaxed in r²SCAN+rVV10", "program": "Our DFT code; Quantum ESPRESSO 7.5 and the patched development version 8.0dev_s227 for the tuning; Wannier90 4.0.3", "run_in": "an optimally tuned hybrid with spin–orbit coupling", "in_general": "It is a PBE-based variant of Wing et al.'s hybrid (arXiv:2012.03278). Exact exchange has a share 1/ε∞ at long range. At short range it is tuned until removing an electron from a valence Wannier function costs its level's depth. Elements beyond Ni bring spin–orbit coupling. On 16 simple solids' measured cells, ours missed measured gaps by 0.13 eV on average, 0.4 at worst, allowing for omitted zero-point motion. Quantum ESPRESSO gives the energies, Wannier90 the function, pydefect the images' term and our DFT code the bands. Our own scripts find the share and the function's level and spread, and take spin–orbit coupling and off-mesh edges from a simpler hybrid.", "caveats": ["With r²SCAN's permittivity in place of a hybrid's, this version's gaps lay 0.1 eV under the published method's on average in 16 solids, and 0.3 eV under at most."]}, "notes": ["The crystal as relaxed in r²SCAN+rVV10 was calculated, with no atom moved, in a hybrid based on PBE whose share of exact exchange changes smoothly with the distance between electrons, from one value to another, and is half-way at 1.3 Å. That distance, set by a range parameter of 0.2 per bohr, is held fixed. Quantum ESPRESSO and Wannier90 tuned the share, and our DFT code gave the bands.", "The share at short range was tuned on a Wannier function of the topmost isolated valence bands (9 per formula unit), the one whose mean level was highest in a first trial. Its centre is at Cl, and its spread is 1.74 Å²."], "structure": {"cell": {"a": 7.573, "c": 9.294}, "sites": [["Cs", "3a", 0, 0, 0], ["Ge", "3a", 0, 0, 0.4859], ["Cl", "9b", 0.1534, 0.8466, 0.3485]], "relaxed_in": "r²SCAN+rVV10", "starting_structure": "a calculated one from the Materials Project"}, "values": {"band_gap_by_the_optimally_tuned_hybrid_in_eV": 3.31, "excess_of_the_least_direct_gap_over_the_band_gap_by_the_optimally_tuned_hybrid_in_eV": 0.01, "tuned_share_of_exact_exchange_at_short_range_in_%": 41, "spread_of_the_Wannier_function_that_it's_tuned_on_in_Å²": 1.74}, "notes_on_the_results": {"notes": ["At long range the share is 25.5%, the inverse of the electronic permittivity, which by perturbation theory in r²SCAN is 3.91, the mean of the principal values 3.79, 3.98 and 3.98.", "In exact theory, taking an electron out of the highest filled level costs just that level's depth. A solid's bands are too spread out to show whether a hybrid obeys this, so it is asked of the function. In a cell of 40 atoms, with 0.49 eV added for the hole's periodic images, taking the electron out cost 0.35 eV more than the depth at a share of 30%, and 0.10 eV less than the depth at a share of 44%. A straight line through those gives the tuned share, 41.0%. An error of a tenth in the images' term would move that by 1.5 points.", "Band gap in the tuned hybrid, with spin–orbit coupling: 3.31 eV, indirect, from the zone-boundary point k = (0, 0, 1.5) to a point near k = (0.01, 0.96, 0.51). At their nearest, the two edges' k-points lie 0.04 Å⁻¹ apart. The least direct gap is 3.33 eV, at the zone-boundary point k = (0, 0, 1.5). Without the coupling the band gap is 3.41 eV, and direct. Here k is in the reciprocal axes of the conventional cell."]}, "run_times": {"this_calculation": ["Our DFT code, r²SCAN DFPT permittivity and Born charges with their ground state (5 atoms, 108 k-points, 500-point k-mesh for the density and further k-points of its own for the field's response): 58 s on 4 vCPUs (AMD EPYC).", "pydefect, image-charge correction: 1 s on 4 vCPUs (Intel Xeon).", "Our DFT code, PBE-based global hybrid single point with band energies (5 atoms, 54 k-points, bands at 1 k-point): 10 s on 16 vCPUs (AMD EPYC).", "Our DFT code, range-separated hybrid single point (5 atoms, 54 k-points): 10 s on 16 vCPUs (AMD EPYC).", "Our DFT code, r²SCAN+SOC single point with band energies (5 atoms, 54 k-points, with a search for the band edges over many further k-points): 7 s on 16 vCPUs (AMD EPYC).", "Our DFT code, PBE-based global hybrid+SOC single point with band energies (5 atoms, 54 k-points, bands at 1 k-point): 43 s on 16 vCPUs (AMD EPYC)."]}}